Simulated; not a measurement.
{"formula": "Co2RhIr2", "space_group": "P-3m1", "property": "magnetic ground state among collinear orders", "method": {"name": "r²SCAN", "program": "dft", "known_error": "On metals of V to Ni other than oxides and halides in our tests, it told rightly whether a magnet has a net moment or is an antiferromagnet in 82 of 96, made strong magnets' net moments 14% too large on average, and gave moments to 13 of 22 that have no magnetic order. Its competing phases and elements may have used any of our builds. Put on one zero, their energies agreed within 0.13 meV per atom in nine of ten, but about one magnetic run in fifty ended in another state."}, "notes": ["The moments are spins alone, and a site's is that within a sphere whose radius is about 0.4 of its atom's shortest bond.", "The values with spin–orbit coupling rest on a further run, with no atom moved and the spins started along c. All the others leave it out.", "The polarisation is averaged over about 0.1 eV.", "Moments that are too large can reverse the polarisation's sign, as they do in iron.", "r²SCAN puts the magnetic metals Cr, Fe and Co too low in energy beside many of their compounds, so one that has been made can seem unstable, most of all where that element is among its competing phases.", "In our tests r²SCAN made most magnetic metals' net moments too large, a few by over half. A weak moment can be several times too large, and even a large one may not be real."], "caution": "Some of these results are doubtful; see the notes after them.", "values": {"magnetic_order": "ferromagnetic", "kind_of_order_is_decided_in_this_method": false, "net_moment_μB_per_formula_unit": 3.96, "magnetisation_T": 0.71, "site_moments_μB": {"Co": 2.04, "Rh": -0.17, "Ir": 0.15}, "spin_polarisation_at_fermi_level_percent": 1, "with_spin_orbit": {"sizes_of_spin_moments_μB": {"Co": 2.01, "Rh": 0.27}, "net_spin_moment_μB_per_formula_unit": 3.67}, "without_it_on_the_same_k_points": {"sizes_of_spin_moments_μB": {"Co": 2.01, "Rh": 0.29}, "net_spin_moment_μB_per_formula_unit": 3.67}, "list_of_orders": [{"order": "parallel spins", "energy_meV_per_magnetic_atom": 0}, {"order": "spins opposed in none of the Co–Co pairs at 2.43 Å and all at 8.82 Å", "energy_meV_per_magnetic_atom": 2.6}, {"order": "spins opposed in 1/6 of the Co–Co pairs at 2.43 Å and 1/6 at 8.82 Å", "energy_meV_per_magnetic_atom": 113}, {"order": "spins opposed in 1/6 of the Co–Co pairs at 2.43 Å and 5/6 at 8.82 Å", "energy_meV_per_magnetic_atom": 118}, {"order": "spins opposed in all of the Co–Co pairs at 2.43 Å and none at 8.82 Å", "energy_meV_per_magnetic_atom": 277}]}, "structure": {"cell": {"a": 2.662, "c": 10.546}, "sites": [["Co", "2d", "1/3", "2/3", 0.4109], ["Rh", "1a", 0, 0, 0], ["Ir", "2d", "1/3", "2/3", 0.7872]], "relaxed_in": "r²SCAN", "starting_structure": "a calculated one from the Alexandria database"}, "ground_state": {"method": "r²SCAN", "program": "dft", "energy_above_hull_meV_per_atom": 45}, "notes_on_the_results": {"notes": ["By their coarse meshes of k-points, the list's energies can be several meV off.", "The magnetic order is undecided, since the lowest states are too close to rank with confidence. One of them has opposed spins and no net moment, and the values are for another.", "This is the lowest state found from 12 collinear starts. The list's distances and energies, per Co, are from rougher runs with fewer k-points, on the structure relaxed from parallel spins. With the two compared states relaxed and with the full k-points, the best other state lies 0.9 meV per Co higher. The list leaves out further states, from +209 up."]}}